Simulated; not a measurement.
{"formula": "Zn2GeSiN4", "space_group": "I-4", "property": "lattice thermal conductivity", "of": {"temperature_K": 300}, "method": {"name": "the phonons' Boltzmann equation with three-phonon, four-phonon and isotope scattering, and wave-like tunnelling between branches, on forces from r²SCAN", "program": "The DFT code, phono3py 4.13 and FourPhonon 1.3, with our own scripts for the force constants", "known_error": "In our test of r²SCAN near 300 K on 44 crystals that are bonded in three dimensions, it lay typically 13% above single crystals' measured values and 50% above polycrystals', and one in ten was off by a factor of 2."}, "notes": ["Ge and Si are ordered here on sites with like surroundings, over which a real sample may mix them at random. The conductivity is the ordered model's. Scattering by disorder is left out, so the disordered alloy's may be several times lower, above all where it mixes unlike masses.", "The conductivity is a mean over directions, for the perfect lattice as it is at 0 K, whether or not that survives to this temperature.", "The force constants were fitted to the forces in 178 randomly displaced supercells, with Born charges found by perturbation theory with r²SCAN.", "The strongest bonds set the cubic forces' share, which says little of a loosely held atom.", "The carriers' medians are weighted by the heat that each mode carries, and that of the free path needn't be the product of the other two. These medians follow whichever modes still carry the heat, so more scattering can raise them.", "Branches are counted from the lowest at each wavevector.", "The phonons' mesh has 1,210 wavevectors, and a listed mode's share of the heat is that of all its equivalent wavevectors together. The modes nearest Γ also stand for the longer waves that the mesh misses, so their shares, and those of the lowest frequencies, depend on the mesh.", "The grains' walls are taken to scatter every phonon. The values by axis within one grain have the bulk crystal's tunnelling.", "An element's sites are numbered in the order in which the structure lists them.", "Wavevectors q are in the reciprocal axes of the conventional cell.", "The remaining notes are on the crystal's structure and ground state.", "The gap in r²SCAN is typically 20 to 30% too narrow, by our tests."], "values": {"conductivity_W_per_m_K": 53, "conductivity_by_axis_W_per_m_K": {"a": 52, "b": 52, "c": 57}, "isotopically_pure_conductivity_W_per_m_K": 58, "conductivity_in_100_nm_grains_W_per_m_K": 14, "conductivity_by_axis_within_one_100_nm_grain_W_per_m_K": {"a": 14, "b": 14, "c": 14}, "frequency_below_which_heat_is_carried_in_100_nm_grains_cm-1": {"50%": 114, "90%": 180}, "percent_of_heat_by_the_lowest_three_branches_in_100_nm_grains": 85, "lattice_thermal_diffusivity_mm2_per_s": 21, "isochoric_heat_capacity_MJ_per_m3_K": 2.57, "heat_carriers": {"median_free_path_nm": 410, "median_speed_km_per_s": 4.5, "median_lifetime_ps": 85, "percent_of_heat_capacity_that_carries_half_the_heat": 0.5}, "frequency_below_which_heat_is_carried_cm-1": {"50%": 75, "90%": 133}, "percent_of_heat_by_frequency_cm-1": {"0 to 40": 13, "40 to 60": 28, "60 to 80": 15, "80 to 100": 17, "100 to 120": 12, "120 to 140": 9, "140 to 160": 3, "over 160": 4}, "percent_of_heat_by_branch": {"1": 38, "2": 30, "3": 27, "4": 0, "5": 1, "6": 1, "7 to 24": 2}, "modes_that_carry_the_most_heat": [{"branch": 3, "at": "q = (1/11, 0, 0)", "equivalent_wavevectors": 4, "frequency_cm-1": 49, "speed_km_per_s": 7.3, "lifetime_ps": 280, "percent_of_heat": 7.5}, {"branch": 3, "at": "q = (1/11, 0, 1/5)", "equivalent_wavevectors": 8, "frequency_cm-1": 84, "speed_km_per_s": 7.7, "lifetime_ps": 87, "percent_of_heat": 5.0}, {"branch": 2, "at": "q = (1/11, 0, 0)", "equivalent_wavevectors": 4, "frequency_cm-1": 36, "speed_km_per_s": 5.2, "lifetime_ps": 290, "percent_of_heat": 4.1}, {"branch": 1, "at": "q = (1/11, 0, 1/5)", "equivalent_wavevectors": 8, "frequency_cm-1": 36, "speed_km_per_s": 3.5, "lifetime_ps": 330, "percent_of_heat": 3.9}, {"branch": 2, "at": "q = (1/11, 1/11, 1/5)", "equivalent_wavevectors": 8, "frequency_cm-1": 52, "speed_km_per_s": 4.3, "lifetime_ps": 190, "percent_of_heat": 3.0}, {"branch": 2, "at": "q = (0, 0, 1/5)", "equivalent_wavevectors": 2, "frequency_cm-1": 41, "speed_km_per_s": 5.1, "lifetime_ps": 350, "percent_of_heat": 2.9}, {"branch": 1, "at": "q = (0, 0, 1/5)", "equivalent_wavevectors": 2, "frequency_cm-1": 41, "speed_km_per_s": 5.1, "lifetime_ps": 350, "percent_of_heat": 2.9}, {"branch": 1, "at": "q = (1/11, 0, 0)", "equivalent_wavevectors": 4, "frequency_cm-1": 32, "speed_km_per_s": 4.7, "lifetime_ps": 240, "percent_of_heat": 2.7}], "heat_capacity_weighted_anharmonic_linewidth_percent_of_frequency": 0.57, "cubic_forces_at_classical_thermal_displacements_percent_of_harmonic": 13, "four_phonon_percent_of_heat_carrying_phonons_scattering": 4, "tunnelling_percent_of_conductivity": 0}, "structure": {"cell": {"a": 4.496, "c": 8.515}, "sites": [["Zn", "2a", 0, 0, 0], ["Zn", "2c", 0, 0.5, 0.25], ["Ge", "2b", 0, 0, 0.5], ["Si", "2d", 0, 0.5, 0.75], ["N", "8g", 0.2059, 0.2607, 0.6299]], "relaxed_in": "r²SCAN", "starting_structure": "a calculated one from the Open Quantum Materials Database"}, "ground_state": {"method": "r²SCAN", "program": "dft", "energy_above_hull_meV_per_atom": 9, "magnetic_order": "none"}, "notes_on_the_results": {"notes": ["The conductivity would be 4% higher without four-phonon scattering, and unchanged in the relaxation-time approximation.", "Our own correction for the longest sound waves, which phono3py's mesh samples poorly, gives 18% of the conductivity.", "By the fitted force constants, the lowest optical mode at Γ is 178 cm⁻¹, moving the atoms mostly perpendicular to c, with 90% of its kinetic energy on Zn (52% on Zn2 and 37% on Zn1); and the lowest mode of the waves that double the cell, at q = (1/2, 1/2, 0), is 131 cm⁻¹, with 81% of its kinetic energy on Zn (43% on Zn1 and 38% on Zn2) and 11% on Ge.", "A separate calculation of its harmonic spectrum, by frozen waves, found no imaginary mode at its own wavevectors."]}, "run_times": {"this_property": ["Drawing of randomly displaced supercells: 2 s on 4 vCPUs (AMD EPYC).", "r²SCAN single point, 182 runs: from 6 s (24 atoms, 9 k-points) to 23 s (40 atoms, 16 k-points) on 4 vCPUs (AMD EPYC), summing to 37 min.", "r²SCAN DFPT permittivity and Born charges with their ground state (8 atoms, 5×5×5 k-mesh, further k-points of its own for the field's response): 27 s on 4 vCPUs (AMD EPYC).", "phono3py and FourPhonon, phonon Boltzmann transport with three-phonon scattering and randomly sampled four-phonon processes, after a fit of force constants to given forces (8 atoms, 1,210 three-phonon q-points): 2.4 min on 16 vCPUs (Intel Xeon).", "Together these used 3.2 vCPU-hours."]}}